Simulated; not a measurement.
{"formula": "Rh", "space_group": "Fm-3m", "property": "sound speeds, the Debye temperature, and rough estimates of the thermal conductivity", "method": {"name": "Christoffel's equation for sound, starting from the crystal as relaxed in r²SCAN+D3", "program": "dft", "run_in": "r²SCAN+D3", "by_quantity": ["Debye temperature, longitudinal speed of sound, transverse speed of sound: r²SCAN+D3, from the elastic constants"], "in_general": "The elastic constants, from strained cells in the ground state's own method, give the speeds and the Debye temperature. Cahill's model gives the conductivity of a glass, and Slack's formula a rough one for the crystal, with no scattering calculated and the anharmonicity guessed from Poisson's ratio. In our test on 51 measured crystals, with r²SCAN's elastic constants, Slack's was typically off by a factor of 2.6, either way. The ground state's own program gives the stresses. Our own scripts fit the elastic constants to them, and apply the published formulas."}, "values": {"longitudinal_sound_speed_of_a_polycrystal_in_km/s": 6.43, "shear_sound_speed_of_a_polycrystal_in_km/s": 3.67, "Debye_mean_of_the_sound_speeds_in_km/s": 4.06, "highest_sound_speed_in_any_direction_in_km/s": 6.72, "lowest_sound_speed_in_any_direction_in_km/s": 3.17, "acoustic_impedance_of_a_polycrystal_in_MRayl": 81.1, "Debye_temperature_from_the_elastic_constants_in_K": 507, "least_lattice_thermal_conductivity_at_300_K_by_Cahill's_model_in_W/(m_K)": 1.13, "lattice_thermal_conductivity_at_300_K_by_Slack's_formula_in_W/(m_K)": null}, "structure": {"cell": {"a": 3.784}, "sites": [["Rh", "4a", 0, 0, 0]], "relaxed_in": "r²SCAN+D3", "starting_structure": "a measured one from the Crystallography Open Database"}, "notes_on_the_results": {"notes": ["Sound, from the elastic constants by the DFT code's r²SCAN+D3: in a polycrystal 6.43 km/s lengthwise and 3.67 in shear, from a bulk modulus of 295 GPa, a shear modulus of 170 GPa and a density of 12.62 g/cm³. Its acoustic impedance is 81.1 MRayl.", "The three waves' speeds in km/s are 6.07, 4.04 and 4.04 along a. Over all directions they range from 3.17 to 6.72.", "Debye temperature: 507 K, from a mean speed of 4.06 km/s, which is over the single crystal's directions and weights the slowest waves most.", "Cahill's model gives 1.13 W/(m K) at 300 K for the conductivity that its lattice would have as a glass, which is roughly the least that it could have.", "In r²SCAN+D3 it is a metal, whose electrons carry and scatter heat, so Slack's estimate is left out."]}, "run_times": {"this_calculation": ["r²SCAN+D3 relaxation in a fixed cell for the elastic constants, 2 runs (1 atom, 30×30×30 k-mesh, 1 step): 11 to 19 s each on 16 vCPUs."]}}